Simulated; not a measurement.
{"formula": "Fe7GaAl4", "space_group": "P-3m1", "property": "Bader charges", "method": {"name": "r²SCAN, with Bader's analysis of the density", "program": "our DFT code", "known_error": "In our tests on over 100 crystals, our DFT code's and VASP's mean charges of an element differed by 0.01 e in the median, and by about 0.3 e at most, in perchlorates, where our DFT code's match a calculation with all the electrons."}, "notes": ["Sites are numbered by element in the order of the structure's list, and are given only where an element's atoms differ by 0.05 e or more.", "A Bader charge is not an oxidation state: in a salt it's usually smaller, and in an alloy it also counts how the atoms share the space.", "Our own script averages the atoms' charges, and gives any maximum of the density on a bond between two like atoms of a non-metal or metalloid to those atoms.", "Electrons between the atoms, as in an electride, count as an atom's unless the density has a maximum there.", "The remaining notes are on the crystal's structure and ground state.", "r²SCAN puts the magnetic metals Cr, Fe and Co too low in energy beside many of their compounds, so one that has been made can seem unstable, most of all where that element is among its competing phases.", "r²SCAN can give a metal moments that are too large, or that the real one lacks, and can choose the wrong order."], "structure": {"cell": {"a": 4.132, "c": 10.187}, "sites": [["Fe", "1a", 0, 0, 0], ["Fe", "2c", 0, 0, 0.2372], ["Fe", "2d", "1/3", "2/3", 0.1833], ["Fe", "2d", "1/3", "2/3", 0.4254], ["Ga", "1b", 0, 0, 0.5], ["Al", "2d", "1/3", "2/3", 0.6696], ["Al", "2d", "1/3", "2/3", 0.9244]], "relaxed_in": "r²SCAN", "starting_structure": "a calculated one from the Alexandria database"}, "values": {"mean_charges_e": {"Fe": -0.69, "Ga": -0.2, "Al": 1.25}, "charges_of_unlike_sites_e": {"Fe1": -1.46, "Fe2": -0.52, "Fe3": -0.52, "Fe4": -0.64}, "mean_basin_volumes_Å3": {"Fe": 14.7, "Ga": 13.9, "Al": 8.4}}, "ground_state": {"method": "r²SCAN", "program": "our DFT code", "energy_above_hull_meV_per_atom": 46, "magnetic_order": "ferromagnetic"}, "run_times": {"this_property": ["Our DFT code, r²SCAN single point with Bader charges (12 atoms, 576 k-points, spin-polarised): 30 s on 16 vCPUs (AMD EPYC)."]}}